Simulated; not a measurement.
{"formula": "Au7Sn3", "space_group": "C2/m", "property": "electric field gradients and quadrupole couplings", "method": {"name": "r²SCAN", "program": "dft", "known_error": "These runs use's own PAW data, which differ from the ground state's."}, "notes": ["The gradients are for atoms at rest. Vzz is the tensor's principal value of largest size. A coupling is the size of eQVzz/h, for the isotope's tabulated quadrupole moment Q (Stone, IAEA, INDC(NDS)-0833, 2021). A site's number counts its element's sites in the structure's order.", "Spin–orbit coupling is left out, which can move the gradients at and beside Au and Sn. In our tests it moved some heavy elements' by next to nothing, and Bi's in Bi₂Se₃ by over half."], "caution": "Some of these results are doubtful; see the notes after them.", "values": {"sites": {"Au1": {"Vzz_1e21_V_per_m2": 6.77, "asymmetry": 0.8, "Vzz_axis": "at 56° to its shortest bond (to Sn)", "isotope": "197Au", "quadrupole_coupling_size_MHz": 89.5, "highest_NQR_line_MHz": 49.3}, "Au2": {"Vzz_1e21_V_per_m2": -2.82, "asymmetry": 0.76, "Vzz_axis": "at 39° to its shortest bond (to Sn)", "isotope": "197Au", "quadrupole_coupling_size_MHz": 37.2, "highest_NQR_line_MHz": 20.3}, "Au3": {"Vzz_1e21_V_per_m2": -18.9, "asymmetry": 0.15, "Vzz_axis": "towards a neighbouring Au", "isotope": "197Au", "quadrupole_coupling_size_MHz": 250, "highest_NQR_line_MHz": 125}, "Au4": {"Vzz_1e21_V_per_m2": -16.0, "asymmetry": 0.11, "Vzz_axis": "towards a neighbouring Au", "isotope": "197Au", "quadrupole_coupling_size_MHz": 212, "highest_NQR_line_MHz": 106}, "Sn1": {"Vzz_1e21_V_per_m2": -16.5, "asymmetry": 0.19}, "Sn2": {"Vzz_1e21_V_per_m2": -5.87, "asymmetry": 0.45}}}, "structure": {"cell": {"a": 19.816, "b": 3.769, "c": 5.578, "beta": 101.43}, "sites": [["Au", "2a", 0, 0, 0], ["Au", "4i", 0.1844, 0, 0.7028], ["Au", "4i", 0.3938, 0, 0.6749], ["Au", "4i", 0.4133, 0, 0.1816], ["Sn", "2c", 0, 0, 0.5], ["Sn", "4i", 0.2068, 0, 0.21]], "relaxed_in": "r²SCAN", "starting_structure": "a calculated one from the Alexandria database"}, "ground_state": {"method": "r²SCAN", "program": "dft", "energy_above_hull_meV_per_atom": 50, "magnetic_order": "none"}, "notes_on_the_results": {"notes": ["At Au2, a coarser mesh of k-points changes the gradient by 7%.", "By Löwdin's projections in the DFT code, Au1's d orbitals hold 9.74 electrons, and dxy + dx²−y² − (dxz + dyz)/2 − dz² is −0.01, with z along the axis of Vzz; Au3's d orbitals hold 9.72 electrons, and dxy + dx²−y² − (dxz + dyz)/2 − dz² is 0.00, with z along the axis of Vzz; Au4's d orbitals hold 9.72 electrons, and dxy + dx²−y² − (dxz + dyz)/2 − dz² is +0.01, with z along the axis of Vzz. These counts move charge from anions to cations, so they compare only between sites with like neighbours, and to about 0.03 electron. A positive imbalance makes Vzz more positive, but uneven p orbitals, which aren't counted, often outweigh it.", "The gradient at Au1, Au2, Au3 and Au4 is less sure than the known error says. Those of linear gold(I) were 11 to 38% too small, and those of square-planar gold(III) up to 1.9 mm/s off, most of all where the measured one is near zero.", "At Sn1 and Sn2, a coarser mesh of k-points may change the gradient by up to a quarter, or by 0.04 × 10²¹ V/m² where it is small.", "Where the asymmetry is near 1, Vzz's sign and axis say little."]}, "run_times": {"this_property": ["r²SCAN single point with electric field gradients (10 atoms, 2,160 k-points): 2.5 min on 16 vCPUs (Intel Xeon).", "r²SCAN single point with electric field gradients on a coarser k-mesh as a check (10 atoms, 1,080 k-points): 51 s on 16 vCPUs (Intel Xeon).", "r²SCAN single point (10 atoms, 480 k-points): 34 s on 16 vCPUs (Intel Xeon).", "Together these used 63 vCPU-minutes."]}}